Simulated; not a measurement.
{"formula": "BiSn3Se6", "space_group": "P2_1/m", "property": "surface energy and work function", "of": {"face": "(1 0 0)", "termination": "Sn, with Se at 0.32 Å and SnSe at 0.60 Å beneath it as cut"}, "method": {"name": "r²SCAN+rVV10 on a slab", "program": "dft", "known_error": "In our r²SCAN tests, work functions were 0.2 eV too low on average and up to 0.7 (37 faces of 16 crystals), and five elements' mean surface energies within 21% of measurement; compounds' are untested."}, "notes": ["The surface stress is rough: in our test on one face of a metal, it went from 0.8 to 1.9 N/m with the mesh and the thickness.", "Layers, chains or molecules can stay where the learned potential left them, with forces under the limit, so the outer atoms' moves are unsure.", "The cut breaks 3.7 Sn–Se (2.70 Å) bonds per nm², for the two new faces together.", "The slab is bare and stoichiometric. A learned potential (PET-OMat) chose its cut and starting positions, from which r²SCAN+rVV10 relaxed it. A reconstruction may have been missed, and no other thickness was tried.", "The values leave out spin–orbit coupling."], "structure": {"cell": {"a": 10.384, "b": 3.969, "c": 13.64, "beta": 100.86}, "sites": [["Bi", "2e", 0.1706, 0.25, 0.4569], ["Sn", "2e", 0.3543, 0.25, 0.9277], ["Sn", "2e", 0.5832, 0.25, 0.6834], ["Sn", "2e", 0.9368, 0.25, 0.2083], ["Se", "2e", 0.0423, 0.25, 0.6337], ["Se", "2e", 0.0961, 0.25, 0.9338], ["Se", "2e", 0.2319, 0.25, 0.2569], ["Se", "2e", 0.6145, 0.25, 0.9292], ["Se", "2e", 0.6379, 0.25, 0.4868], ["Se", "2e", 0.6747, 0.25, 0.2128]], "relaxed_in": "r²SCAN+rVV10", "starting_structure": "a calculated one from the Alexandria database", "slab": {"atoms": 40, "thickness_A": 20.4, "surface_cell": {"a": 3.97, "b": 13.64, "gamma": 90.0}}}, "values": {"surface_energy_J_per_m2": 0.34, "work_function_eV": 4.9, "tensile_surface_stress_averaged_over_directions_N_per_m": 0.8, "outer_atoms_move_out_from_slab_middle_A": {"Sn": -0.22}}, "ground_state": {"method": "r²SCAN+rVV10", "program": "dft", "energy_above_hull_meV_per_atom": 42, "magnetic_order": "none"}, "notes_on_the_results": {"notes": ["Another cut of this face gives 0.33 J/m², as the mean of its two sides."]}, "run_times": {"this_property": ["The learned potential PET-OMat, first guess at the structure, which DFT may not use (20 atoms): 15 s on 4 vCPUs (AMD EPYC).", "The learned potential PET-OMat, screening and relaxations of candidate slabs, 4 runs: from 66 s (at most 112 atoms, 1 face) to 5.1 min (at most 112 atoms, 13 faces) on 16 vCPUs (AMD EPYC), summing to 12 min.", "r²SCAN+rVV10 relaxation in a fixed cell, 5 runs (cell with vacuum): from 84 s (20 atoms, 40 k-points, 8 steps) to 3.7 min (40 atoms, 30 k-points, 11 steps) on 16 vCPUs, summing to 9.6 min.", "r²SCAN+rVV10 single point, 8 runs: from 34 s (20 atoms, 448 k-points) to 4.0 min (40 atoms, 56 k-points, cell with vacuum) on 16 vCPUs, summing to 12 min.", "Together these used 8.9 vCPU-hours.", "These runs were for 5 cuts of its faces together."]}}